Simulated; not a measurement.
{"formula": "KNaFeCl4", "space_group": "P2_1", "property": "magnetic ordering temperature, exchange couplings and magnons", "method": {"name": "r²SCAN+U+rVV10 (U = 2.5 eV on Fe) fit to collinear orders' energies, with a classical Monte Carlo", "program": "The DFT code and UppASD 6.0.2", "known_error": "On oxides and fluorides with a U it was mostly too low, and came within a quarter of the measured ordering temperature for 7 of 9 in our first test but only 1 of 11 in a second, where it gave 0.1 to 2 times the measured one, and it was far too high for a ferromagnetic iodide."}, "notes": ["These values belong to the calculated collinear order, which may well not be the real one, and another order would have others.", "The couplings are from the energies of collinear orders, with the relaxed crystal held. 17 runs were made, in cells of up to 28 atoms. The k-meshes have 12 to 24 points.", "The model leaves out anisotropy, which can hold a collinear order against a small gain.", "The Curie–Weiss temperature is much rougher than an ordering temperature, and can have the wrong sign where couplings compete.", "A coupling's neighbours are the number of such pairs that an atom of its first site has, on average.", "With the same couplings, quantum spins S would have mean-field and Curie–Weiss temperatures (S + 1)/S times as large as these classical ones.", "With a U the couplings and magnons may still be too strong. Classical spins order too low, which can hide that in the temperature.", "The remaining notes are on the crystal's structure and ground state.", "In our tests on five chlorides and bromides, the gap in r²SCAN with a U was up to 1.5 eV too narrow.", "r²SCAN+U+rVV10 can choose the wrong magnetic order, or give one to a crystal that really has none.", "With a U, an order of the d orbitals can distort a crystal far more than it really does."], "caution": "Some of these results are doubtful; see the notes after them.", "structure": {"cell": {"a": 6.792, "b": 6.832, "c": 8.133, "beta": 107.31}, "sites": [["K", "2a", 0.2494, 0, 0.0607], ["Na", "2a", 0.2187, 0.0008, 0.5559], ["Fe", "2a", 0.2443, 0.4836, 0.3288], ["Cl", "2a", 0.0087, 0.7357, 0.2735], ["Cl", "2a", 0.0117, 0.7354, 0.732], ["Cl", "2a", 0.4322, 0.4413, 0.136], ["Cl", "2a", 0.4656, 0.3688, 0.5858]], "relaxed_in": "r²SCAN+U+rVV10 (U = 2.5 eV on Fe)", "starting_structure": "a calculated one from the Alexandria database"}, "values": {"neel_temperature_K": null, "mean_field_temperature_K": null, "curie_weiss_temperature_K": -11, "model_keeps_the_order": false, "magnon_bandwidth_meV": null, "mean_spins_with_what_they_induce_μB": {"Fe": 4.0}, "chief_couplings": [{"pair": "Fe–Fe", "distance_Å": 5.07, "neighbours": 2, "spins": "opposed", "J_meV": -1.04}, {"pair": "Fe–Fe", "distance_Å": 6.0, "neighbours": 2, "spins": "opposed", "J_meV": -0.01}, {"pair": "Fe–Fe", "distance_Å": 6.38, "neighbours": 2, "spins": "opposed", "J_meV": -0.01}, {"pair": "Fe–Fe", "distance_Å": 6.79, "neighbours": 2, "spins": "parallel", "J_meV": -0.07}, {"pair": "Fe–Fe", "distance_Å": 6.83, "neighbours": 2, "spins": "parallel", "J_meV": -0.23}, {"pair": "Fe–Fe", "distance_Å": 7.96, "neighbours": 2, "spins": "opposed", "J_meV": -0.01}, {"pair": "Fe–Fe", "distance_Å": 8.13, "neighbours": 2, "spins": "parallel", "J_meV": -0.01}]}, "ground_state": {"method": "r²SCAN+U+rVV10", "program": "dft", "energy_above_hull_meV_per_atom": 67, "magnetic_order": "antiferromagnetic"}, "notes_on_the_results": {"notes": ["They are fitted to E = −Σ J e·e over pairs of unit vectors, so a positive J favours parallel spins. There are 7 couplings, out to 8.1 Å, which take in those of longer bonds. The fit misses the energies by 0.00 meV per spin, where those energies span 2.3 meV per spin. One of the orders lies 0.13 meV per spin below the calculated order.", "All of one atom's couplings add up to: Fe +1.51 meV. In such a sum each counts as positive where it favours this order. In the model, parallel spins lie 2.1 meV per spin above this order, with the structure held.", "Cooled in UppASD, the model ends in another collinear order, 0.13 meV per spin below this order. That gain is 14.8% of the cooled state's energy. In that state the Fe–Fe pairs at 6.79 Å that are parallel in this order have a mean cosine of −1.00, and the Fe–Fe pairs at 7.96 Å that are opposed in this order have a mean cosine of +1.00.", "In a classical Monte Carlo (UppASD) the cooled state orders at 1.5 K, against 6.9 K in mean field. Since that state isn't the collinear order that was calculated, neither of its temperatures is given as a value.", "The remaining notes are on the crystal's structure and ground state.", "The crystal's relaxation moved far from the starting structure.", "The crystal's relaxation began in space group P2_1/m with 14 atoms in the primitive cell, and didn't keep that symmetry."]}, "run_times": {"this_property": ["r²SCAN+U+rVV10 single point, 16 runs (spin-polarised): from 13 s (14 atoms, 24 k-points) to 62 s (28 atoms, 18 k-points) on 16 vCPUs (Intel Xeon), summing to 8.1 min.", "r²SCAN+U+rVV10 single point (14 atoms, 24 k-points, spin-polarised): 63 s on 4 vCPUs (Intel Xeon).", "UppASD, classical Heisenberg Monte Carlo temperature scan with the model's ground state (2 spins and 14 couplings per cell, supercells of some thousands of spins): 24 s on 16 vCPUs (AMD EPYC).", "Together these used 2.3 vCPU-hours."]}}